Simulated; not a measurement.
{"formula": "NdGeSi", "space_group": "Imma", "property": "optical response and colour of a metal", "method": {"name": "r²SCAN", "program": "our DFT code", "known_error": "In our tests on 21 metals, its reflectance near 633 nm missed the measured one by 4 percentage points in the median, but by 19 to 28 in copper, TiN and AuAl₂, and in an earlier test by 38 in VN."}, "notes": ["The spectrum is that of independent particles, without local fields or spin–orbit coupling. The free electrons' damping isn't calculated, but taken as 0.1 eV. The transitions between bands are smeared by 0.1 eV, and their lifetimes, which would smooth peaks and dips, are left out.", "A reflectance is a flat surface's at normal incidence, and the colour is that of its mirror reflection in daylight. They and ε are means over polarisations. The film is free-standing and has that mean ε, and the sunlight is AM1.5G. The sphere is far smaller than the wavelength, and a value for a range is a mean over photon energy.", "The 4f electrons of Nd are held in the core, so every transition from or to them is missing.", "The lowest plasmon is taken as the first energy at which ε₁ rises through zero with an ε₂ under 2, or under 5 if that zero is sharp. The strongest peak of energy loss can lie far higher. Over 8 eV ε₁ often grazes zero, so the plasmon can be many eV wide, and another zero could have counted. Its energy hasn't been tested against measurement.", "The remaining notes are on the crystal's structure and ground state.", "Nd is calculated as trivalent, with its 4f electrons held in the core, so their moment and levels are left out. Its PAW file is pslibrary's, regenerated with an added f projector that was set by agreement with VASP."], "values": {"unscreened_plasma_energy_of_free_electrons_eV": 5.11, "least_unscreened_plasma_energy_over_polarisations_eV": 4.01, "polarisation_of_plasmon_and_onset": "along c", "lowest_plasmon_eV": 14.72, "interband_onset_eV": null, "reflectance_percent": {"450 nm": 53, "550 nm": 58, "633 nm": 61, "650 nm": 61}, "permittivity_at_633_nm": {"ε1": -6.9, "ε2": 19}, "interband_ε2": {"0.5 eV": 65, "0.75 eV": 54, "1 eV": 43, "1.25 eV": 38, "1.5 eV": 30, "2 eV": 18, "3 eV": 14, "5 eV": 11}, "plasmonic_quality_−ε1/ε2_at_633_nm": 0.36, "colour_CIELAB": {"L*": 81, "a*": 1, "b*": 4, "C*": 4}, "sunlight_absorbed_by_an_opaque_piece_percent": 36, "daylight_through_a_10_nm_film_percent": 24, "width_of_hyperbolic_range_eV": 0.0, "absorption_of_a_small_sphere_in_water_um2_per_um3": {"400 to 700 nm": 16, "700 to 1350 nm": 4.2}, "mean_interband_ε2_from_800_to_2500_nm": 45}, "structure": {"cell": {"a": 4.13, "b": 4.154, "c": 15.282}, "sites": [["Nd", "4e", 0, 0.25, 0.1211], ["Ge", "4e", 0, 0.25, 0.7005], ["Si", "4e", 0, 0.25, 0.5372]], "relaxed_in": "r²SCAN", "starting_structure": "a calculated one from the Materials Project"}, "ground_state": {"method": "r²SCAN", "program": "our DFT code", "energy_above_hull_meV_per_atom": 56, "magnetic_order_without_4f_moments": "none"}, "repeats": [{"of": "a metal's optical spectrum", "report": ["Where the record gives no value, any figure that this repeat has for it isn't a value either.", "Optical spectrum by independent particles, in VASP with r²SCAN, on the structure that r²SCAN relaxed in our DFT code, without local fields or spin–orbit coupling. It takes from our DFT code what the highest bands add to ε₁. The free electrons' damping isn't calculated, but taken as 0.1 eV. VASP smears the transitions by 0.25 eV, against 0.1 in our DFT code, so more of the lowest ones' absorption can show at 0.5 eV.", "The free electrons' plasma energy is 4.93 eV (4.0 along a, 4.8 along b and 5.8 along c). The plasmon is given for light polarised along c, where the crystal conducts best. With the other transitions, the lowest plasmon lies at 14.70 eV, where that polarisation's ε₁ rises through zero and ε₂, with the free electrons' part, is 0.19.", "The transitions between bands give a mean ε₂ of 77 at 0.5 eV, 41 at 1 eV, 19 at 2 eV, 14 at 3 eV and 11 at 5 eV. For light polarised along c, their ε₂ is already over 1 at 0.3 eV, the lowest energy that is looked at, so no onset is given. A clear window, in which it stays under 1 just above the plasmon, is looked for only where the plasmon lies under 5 eV.", "At 633 nm (1.96 eV) the mean ε is −6.6 + 19i, so that −ε₁/ε₂ is 0.34, and a flat surface reflects 61%, as a mean over polarisations. By axis, ε is −0.09 + 19i along a, −5.7 + 19i along b and −14 + 21i along c. By axis it reflects 53% along a, 59% along b and 70% along c, a contrast of 17 points.", "It reflects 53% at 450 nm, 58% at 550 nm and 61% at 650 nm. In daylight that is a lightness L* of 81, with a* = 1 (red is positive and green negative) and b* = 4 (yellow is positive and blue negative), for a chroma of 4.", "An opaque piece absorbs 36% of sunlight (AM1.5G), and a free film 10 nm thick, with its ε averaged over directions, would pass 24% of daylight.", "A sphere of it in water, far smaller than the wavelength, has a cross-section for absorption, in μm² for each μm³, of 16 from 400 to 700 nm and 4.2 from 700 to 1350 nm, as means over photon energy. It has no strong, clear peak between 0.5 and 5 eV, but rises to 50 by 5 eV. The sphere's plasmon needs ε₁ near −3.5 and a small ε₂.", "From 800 to 2500 nm the transitions between bands give a mean ε₂ of 46. Within that range their ε₂ is 77 at 0.5 eV, 53 at 0.75 eV, 41 at 1 eV, 40 at 1.25 eV and 30 at 1.5 eV.", "From 2.56 eV to 3.57 eV, ε₁ is negative for one polarisation and positive for another, and that is the widest of several such stretches. But to count as hyperbolic it has to be larger in size than ε₂ in both, and no such range is 0.05 eV wide. Within that stretch it comes nearest at 3.28 eV, where ε is 1.8 + 14i along a, −2.2 + 9.9i along b and −7.6 + 13i along c.", "These values are from the mean of the spectra on several k-meshes, whose plasma energies are 4.8, 4.9 and 5.0 eV.", "The f projector that our DFT code uses for Nd was set by agreement with VASP, so the two codes aren't wholly independent here."]}], "notes_on_the_results": {"notes": ["The free electrons' plasma energy is 5.11 eV (4.0 along a, 4.8 along b and 6.2 along c). The plasmon is given for light polarised along c, where the crystal conducts best. With the transitions between bands, the lowest plasmon lies at 14.72 eV, where that polarisation's ε₁ rises through zero and ε₂, with the free electrons' part, is 0.19.", "For light polarised along c, the ε₂ of the transitions between bands is already over 1 at 0.3 eV, the lowest energy that is looked at, so no onset is given. A clear window, in which it stays under 1 just above the plasmon, is looked for only where the plasmon lies under 5 eV.", "At 633 nm, by axis, ε is −0.10 + 18i along a, −5.7 + 20i along b and −15 + 20i along c. Depending on the polarisation, it reflects 52% along a, 60% along b and 71% along c, a contrast of 19 points.", "The absorption of a small sphere of it in water has no strong, clear peak between 0.5 and 5 eV, but rises to 50 μm² per μm³ by 5 eV. The sphere's plasmon needs ε₁ near −3.5 and a small ε₂.", "From 2.49 eV to 3.75 eV, ε₁ is negative for one polarisation and positive for another, and that is the widest of several such stretches. But to count as hyperbolic it has to be larger in size than ε₂ in both, and no such range is 0.05 eV wide. Within that stretch it comes nearest at 3.40 eV, where ε is 2.2 + 15i along a, −1.2 + 9.1i along b and −7.3 + 12i along c."]}, "run_times": {"this_property": ["Our DFT code, r²SCAN single point with independent-particle optics (6 atoms, 512 k-points, 48 empty bands): 5.8 min on 4 vCPUs (AMD EPYC)."]}}